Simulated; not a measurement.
{"material": "monolayer InSe on TaC(100)", "family": "contacts to monolayer semiconductors", "design": {"channel": "InSe", "contact": "TaC", "face": null}, "system": "monolayer InSe on TaC(100)", "channel": "InSe", "contact": "TaC", "contact_structure": "rock salt", "contact_face": "(100)", "method": "One unstrained sheet on a slab of the contact, relaxed in r²SCAN+rVV10 by our DFT code, with 0.1 eV of Gaussian smearing, from a structure that the learned potential PET-MAD had chosen and relaxed. The free sheet's HSE06 band edges, with spin–orbit shifts from r²SCAN in VASP, are placed by the electrostatic potential at the sheet's innermost atoms. The values are the cells' weighted mean.", "check_against_measurements": {"summary": "Against published spectra of 18 monolayers on clean conductors (such as those of Bruix et al.), hole barriers were 0.20 eV off (root mean square, and 0.64 at worst), and the change from one channel to another 0.13 eV off, while three monolayer transistors' electron barriers (Xing et al. and Liu et al.) were 0.16 to 0.63 eV under the calculated ones. The change from one contact to another is much less sure: in those spectra it was 0.23 eV off, no better than predicting no change (0.20), and in devices, mostly of thicker flakes that were calculated as one sheet, it was 0.34 eV off against 0.42, a gain that rests on one laboratory's series, with only 5 of 14 large calculated changes measured at half their size or more. One more measured contact gave no result, as its relaxation didn't settle. A later comparison, with one spectrum each of MoSSe, WSSe, PtTe₂, phosphorene, arsenene and PbI₂ (such as that of Sakano et al.), was worse: their hole barriers were 0.38 eV off (0.73 for phosphorene), and a change of channel 0.41 eV, against 0.73 for predicting none. Beyond those, only the dichalcogenides of Mo and W, PtSe₂, InSe and GaSe were compared. The other properties, the metallic compounds and most of the other contacts weren't.", "properties": {"electron barrier": {"bar": "missed, with an error of 0.23 eV in a change of contact in spectra, against 0.20 for predicting no change, though it met the bar in devices and, over all the spectra, for a change of channel", "least_change_taken_as_resolved": "0.45 eV"}, "hole barrier": {"bar": "missed, with an error of 0.23 eV in a change of contact in spectra, against 0.20 for predicting no change, though it met the bar in devices and, over all the spectra, for a change of channel", "least_change_taken_as_resolved": "0.45 eV"}}, "failed": {"a barrier's change between two contacts, against spectra": "an error in a change of 0.23 eV, against a bar of 0.40 and 0.20 for predicting no change, though it beat that against devices"}}, "limits": "This is an ideal, clean and static contact to an undoped sheet, unlike a metal that is evaporated straight onto one. The free sheet's edges are moved rigidly, which leaves out the contact's screening of the gap and the mixing of their states. Barriers read from transistors can be far lower. Only pure Fe, Co and Ni have spin, and no charge density wave is looked for, though a contact's free top layer can relax into one. The sheet can shift one thin slab's work function by up to about 0.3 eV.", "caution": "Some of these results are doubtful; see the notes after them.", "definitions": "The electron barrier is the sheet's conduction edge less the Fermi level, and the hole barrier the Fermi level less its valence edge. The spacing is between the two facing planes of atoms. The work of separation parts the two without letting either relax.", "free_sheet": {"structure": "GaSe type", "lattice_A": [4.007, 4.007], "ionisation_energy_eV": 6.473, "electron_affinity_eV": 4.061}, "values": {"electron_barrier_eV": 0.004, "hole_barrier_eV": 2.408, "work_function_of_slab_underside_eV": 3.598, "vacuum_level_change_on_adding_sheet_eV": 0.541, "rigid_work_of_separation_J_per_m2": 0.55, "spacing_between_outer_planes_A": 3.066}, "cells": [{"contact_thickness": "4 planes", "contact_strains": [-0.0023, -0.034], "area_A2": 152.96, "weight": 0.5, "values": {"electron_barrier_eV": -0.001, "hole_barrier_eV": 2.413, "work_function_of_slab_underside_eV": 3.55, "vacuum_level_change_on_adding_sheet_eV": 0.585, "rigid_work_of_separation_J_per_m2": 0.542, "spacing_between_outer_planes_A": 3.093}, "largest_force_eV_per_A": 0.025, "structure_from_learned_potential": {"cell_A": [[0.0, 6.941, 0.0], [-22.039, -3.47, 0.0], [0.0, 0.0, 29.506]], "symbols": ["In", "In", "Se", "Se", "In", "In", "Se", "Se", "In", "In", "Se", "Se", "In", "In", "Se", "Se", "In", "In", "Se", "Se", "In", "In", "Se", "Se", "In", "In", "Se", "Se", "In", "In", "Se", "Se", "In", "In", "Se", "Se", "In", "In", "Se", "Se", "In", "In", "Se", "Se", "Ta", "Ta", "Ta", "Ta", "Ta", "Ta", "Ta", "Ta", "Ta", "Ta", "Ta", "Ta", "Ta", "Ta", "Ta", "Ta", "C", "C", "C", "C", "C", "C", "C", "C", "C", "C", "C", "C", "C", "C", "C", "C", "Ta", "Ta", "Ta", "Ta", "Ta", "Ta", "Ta", "Ta", "Ta", "Ta", "Ta", "Ta", "Ta", "Ta", "Ta", "Ta", "C", "C", "C", "C", "C", "C", "C", "C", "C", "C", "C", "C", "C", "C", "C", "C", "Ta", "Ta", "Ta", "Ta", "Ta", "Ta", "Ta", "Ta", "Ta", "Ta", "Ta", "Ta", "Ta", "Ta", "Ta", "Ta", "C", "C", "C", "C", "C", "C", "C", "C", "C", "C", "C", "C", "C", "C", "C", "C", "Ta", "Ta", "Ta", "Ta", "Ta", "Ta", "Ta", "Ta", "Ta", "Ta", "Ta", "Ta", "Ta", "Ta", "Ta", "Ta", "C", "C", "C", "C", "C", "C", "C", "C", "C", "C", "C", "C", "C", "C", "C", "C"], "positions_A": [[-28.448, 2.917, 21.203], [-28.46, 2.867, 18.413], [-28.486, 5.254, 22.443], [-28.436, 5.172, 17.119], [-24.445, 2.958, 21.209], [-24.428, 2.949, 18.404], [-24.412, 5.276, 22.485], [-24.425, 5.275, 17.106], [-26.443, 6.416, 21.224], [-26.441, 6.382, 18.428], [-26.44, 8.732, 22.506], [-26.436, 8.68, 17.108], [-20.383, 2.97, 21.137], [-20.34, 2.982, 18.331], [-20.372, 5.292, 22.402], [-20.364, 5.29, 17.034], [-22.417, 6.427, 21.174], [-22.386, 6.43, 18.369], [-22.39, 8.757, 22.427], [-22.392, 8.778, 17.113], [-16.421, 2.984, 21.038], [-16.395, 3.008, 18.215], [-16.399, 5.276, 22.344], [-16.415, 5.353, 16.888], [-18.395, 6.468, 21.092], [-18.367, 6.495, 18.279], [-18.369, 8.762, 22.396], [-18.37, 8.784, 16.895], [-12.399, 2.95, 21.091], [-12.413, 2.9, 18.296], [-12.433, 5.254, 22.376], [-12.427, 5.153, 16.894], [-14.4, 6.408, 21.049], [-14.39, 6.387, 18.239], [-14.431, 8.731, 22.305], [-14.396, 8.717, 16.97], [-8.443, 2.912, 21.114], [-8.47, 2.859, 18.3], [-8.468, 5.23, 22.388], [-8.431, 5.212, 17.062], [-10.445, 6.414, 21.083], [-10.476, 6.361, 18.266], [-10.441, 8.701, 22.402], [-10.478, 8.665, 16.914], [-2.755, 5.637, 13.692], [-1.38, 2.814, 13.694], [-0.004, -0.007, 13.691], [-5.503, 4.342, 13.695], [-4.128, 1.517, 13.692], [-8.252, 3.04, 13.687], [-6.878, 0.223, 13.693], [-12.392, 4.57, 13.725], [-11.005, 1.736, 13.724], [-9.623, -1.087, 13.697], [-15.145, 3.244, 13.693], [-13.778, 0.445, 13.696], [-17.917, 1.948, 13.726], [-16.528, -0.884, 13.72], [-20.671, 0.647, 13.689], [-19.299, -2.168, 13.7], [-21.366, -1.41, 13.892], [-19.992, 2.71, 13.909], [-18.606, -0.122, 13.91], [-2.065, 0.747, 13.899], [-0.695, 4.871, 13.886], [-4.819, -0.534, 13.9], [-3.442, 3.576, 13.903], [-8.932, 0.976, 13.908], [-7.559, 5.096, 13.887], [-6.191, 2.286, 13.886], [-11.699, -0.313, 13.897], [-10.315, 3.805, 13.911], [-14.461, -1.626, 13.9], [-13.075, 2.5, 13.902], [-17.224, 3.999, 13.896], [-15.846, 1.186, 13.904], [-2.066, 0.759, 11.522], [-0.689, 4.88, 11.522], [-21.35, -1.41, 11.522], [-4.821, -0.542, 11.522], [-3.444, 3.579, 11.522], [-7.576, 5.097, 11.522], [-6.198, 2.277, 11.522], [-11.708, -0.325, 11.522], [-10.331, 3.796, 11.522], [-8.953, 0.976, 11.522], [-14.463, -1.627, 11.522], [-13.086, 2.494, 11.522], [-17.218, 4.012, 11.522], [-15.841, 1.193, 11.522], [-19.973, 2.711, 11.522], [-18.596, -0.108, 11.522], [-20.662, 0.651, 11.626], [-19.284, -2.169, 11.626], [-17.907, 1.952, 11.626], [-1.378, 2.82, 11.626], [0.0, 0.0, 11.626], [-4.132, 1.518, 11.626], [-2.755, 5.639, 11.626], [-8.265, 3.036, 11.626], [-6.887, 0.217, 11.626], [-5.51, 4.338, 11.626], [-11.02, 1.735, 11.626], [-9.642, -1.084, 11.626], [-13.774, 0.434, 11.626], [-12.397, 4.555, 11.626], [-16.529, -0.868, 11.626], [-15.152, 3.253, 11.626], [-1.378, 2.82, 9.407], [0.0, 0.0, 9.407], [-20.662, 0.651, 9.407], [-4.132, 1.518, 9.407], [-2.755, 5.639, 9.407], [-6.887, 0.217, 9.407], [-5.51, 4.338, 9.407], [-11.02, 1.735, 9.407], [-9.642, -1.084, 9.407], [-8.265, 3.036, 9.407], [-13.774, 0.434, 9.407], [-12.397, 4.555, 9.407], [-16.529, -0.868, 9.407], [-15.152, 3.253, 9.407], [-19.284, -2.169, 9.407], [-17.907, 1.952, 9.407], [-19.973, 2.711, 9.289], [-18.596, -0.108, 9.289], [-17.218, 4.012, 9.289], [-0.689, 4.88, 9.289], [-21.35, -1.41, 9.289], [-3.444, 3.579, 9.289], [-2.066, 0.759, 9.289], [-7.576, 5.097, 9.289], [-6.198, 2.277, 9.289], [-4.821, -0.542, 9.289], [-10.331, 3.796, 9.289], [-8.953, 0.976, 9.289], [-13.086, 2.494, 9.289], [-11.708, -0.325, 9.289], [-15.841, 1.193, 9.289], [-14.463, -1.627, 9.289], [-0.689, 4.88, 7.231], [-21.35, -1.41, 7.231], [-19.973, 2.711, 7.231], [-3.444, 3.579, 7.231], [-2.066, 0.759, 7.231], [-6.198, 2.277, 7.231], [-4.821, -0.542, 7.231], [-10.331, 3.796, 7.231], [-8.953, 0.976, 7.231], [-7.576, 5.097, 7.231], [-13.086, 2.494, 7.231], [-11.708, -0.325, 7.231], [-15.841, 1.193, 7.231], [-14.463, -1.627, 7.231], [-18.596, -0.108, 7.231], [-17.218, 4.012, 7.231], [-19.284, -2.169, 7.0], [-17.907, 1.952, 7.0], [-16.529, -0.868, 7.0], [0.0, 0.0, 7.0], [-20.662, 0.651, 7.0], [-2.755, 5.639, 7.0], [-1.378, 2.82, 7.0], [-6.887, 0.217, 7.0], [-5.51, 4.338, 7.0], [-4.132, 1.518, 7.0], [-9.642, -1.084, 7.0], [-8.265, 3.036, 7.0], [-12.397, 4.555, 7.0], [-11.02, 1.735, 7.0], [-15.152, 3.253, 7.0], [-13.774, 0.434, 7.0]]}, "structure_after_dft": {"cell_A": [[0.0, 6.941, 0.0], [-22.039, -3.47, 0.0], [0.0, 0.0, 29.506]], "symbols": ["In", "In", "Se", "Se", "In", "In", "Se", "Se", "In", "In", "Se", "Se", "In", "In", "Se", "Se", "In", "In", "Se", "Se", "In", "In", "Se", "Se", "In", "In", "Se", "Se", "In", "In", "Se", "Se", "In", "In", "Se", "Se", "In", "In", "Se", "Se", "In", "In", "Se", "Se", "Ta", "Ta", "Ta", "Ta", "Ta", "Ta", "Ta", "Ta", "Ta", "Ta", "Ta", "Ta", "Ta", "Ta", "Ta", "Ta", "C", "C", "C", "C", "C", "C", "C", "C", "C", "C", "C", "C", "C", "C", "C", "C", "Ta", "Ta", "Ta", "Ta", "Ta", "Ta", "Ta", "Ta", "Ta", "Ta", "Ta", "Ta", "Ta", "Ta", "Ta", "Ta", "C", "C", "C", "C", "C", "C", "C", "C", "C", "C", "C", "C", "C", "C", "C", "C", "Ta", "Ta", "Ta", "Ta", "Ta", "Ta", "Ta", "Ta", "Ta", "Ta", "Ta", "Ta", "Ta", "Ta", "Ta", "Ta", "C", "C", "C", "C", "C", "C", "C", "C", "C", "C", "C", "C", "C", "C", "C", "C", "Ta", "Ta", "Ta", "Ta", "Ta", "Ta", "Ta", "Ta", "Ta", "Ta", "Ta", "Ta", "Ta", "Ta", "Ta", "Ta", "C", "C", "C", "C", "C", "C", "C", "C", "C", "C", "C", "C", "C", "C", "C", "C"], "positions_A": [[-28.455, 2.905, 21.072], [-28.468, 2.85, 18.292], [-28.478, 5.245, 22.296], [-28.44, 5.158, 17.011], [-24.449, 2.956, 21.06], [-24.443, 2.988, 18.26], [-24.416, 5.269, 22.334], [-24.412, 5.326, 16.965], [-26.44, 6.411, 21.082], [-26.44, 6.397, 18.297], [-26.44, 8.726, 22.354], [-26.448, 8.679, 16.96], [-20.386, 2.964, 21.028], [-20.312, 3.028, 18.239], [-20.386, 5.287, 22.284], [-20.319, 5.322, 16.925], [-22.416, 6.42, 21.036], [-22.362, 6.47, 18.237], [-22.405, 8.75, 22.282], [-22.37, 8.84, 17.012], [-16.442, 2.956, 20.922], [-16.368, 3.025, 18.114], [-16.413, 5.248, 22.231], [-16.415, 5.377, 16.793], [-18.402, 6.452, 20.986], [-18.336, 6.536, 18.192], [-18.388, 8.742, 22.29], [-18.36, 8.812, 16.804], [-12.414, 2.924, 20.972], [-12.408, 2.88, 18.194], [-12.445, 5.231, 22.242], [-12.424, 5.124, 16.801], [-14.423, 6.382, 20.932], [-14.377, 6.377, 18.139], [-14.443, 8.708, 22.182], [-14.388, 8.702, 16.867], [-8.447, 2.902, 20.994], [-8.476, 2.847, 18.194], [-8.468, 5.221, 22.261], [-8.454, 5.202, 16.952], [-10.452, 6.394, 20.965], [-10.487, 6.351, 18.169], [-10.449, 8.686, 22.27], [-10.483, 8.645, 16.812], [-2.759, 5.634, 13.718], [-1.387, 2.81, 13.724], [-0.011, -0.01, 13.72], [-5.502, 4.346, 13.726], [-4.13, 1.521, 13.719], [-8.251, 3.042, 13.712], [-6.878, 0.227, 13.721], [-12.392, 4.567, 13.76], [-11.005, 1.74, 13.76], [-9.623, -1.084, 13.727], [-15.15, 3.248, 13.72], [-13.774, 0.444, 13.726], [-17.92, 1.946, 13.762], [-16.531, -0.88, 13.757], [-20.676, 0.647, 13.714], [-19.304, -2.169, 13.735], [-21.368, -1.412, 13.872], [-19.99, 2.709, 13.895], [-18.606, -0.118, 13.896], [-2.067, 0.746, 13.88], [-0.698, 4.869, 13.863], [-4.821, -0.53, 13.882], [-3.444, 3.577, 13.896], [-8.936, 0.977, 13.893], [-7.56, 5.1, 13.869], [-6.192, 2.289, 13.864], [-11.7, -0.314, 13.883], [-10.319, 3.804, 13.9], [-14.462, -1.625, 13.89], [-13.078, 2.501, 13.885], [-17.226, 4.002, 13.88], [-15.847, 1.19, 13.889], [-2.066, 0.759, 11.537], [-0.689, 4.88, 11.537], [-21.35, -1.41, 11.537], [-4.821, -0.542, 11.537], [-3.444, 3.579, 11.537], [-7.576, 5.097, 11.537], [-6.198, 2.277, 11.537], [-11.708, -0.325, 11.537], [-10.331, 3.796, 11.537], [-8.953, 0.976, 11.537], [-14.463, -1.627, 11.537], [-13.086, 2.494, 11.537], [-17.218, 4.012, 11.537], [-15.841, 1.193, 11.537], [-19.973, 2.711, 11.537], [-18.596, -0.108, 11.537], [-20.662, 0.651, 11.673], [-19.284, -2.169, 11.673], [-17.907, 1.952, 11.673], [-1.378, 2.82, 11.673], [0.0, 0.0, 11.673], [-4.132, 1.518, 11.673], [-2.755, 5.639, 11.673], [-8.265, 3.036, 11.673], [-6.887, 0.217, 11.673], [-5.51, 4.338, 11.673], [-11.02, 1.735, 11.673], [-9.642, -1.084, 11.673], [-13.774, 0.434, 11.673], [-12.397, 4.555, 11.673], [-16.529, -0.868, 11.673], [-15.152, 3.253, 11.673], [-1.378, 2.82, 9.464], [0.0, 0.0, 9.464], [-20.662, 0.651, 9.464], [-4.132, 1.518, 9.464], [-2.755, 5.639, 9.464], [-6.887, 0.217, 9.464], [-5.51, 4.338, 9.464], [-11.02, 1.735, 9.464], [-9.642, -1.084, 9.464], [-8.265, 3.036, 9.464], [-13.774, 0.434, 9.464], [-12.397, 4.555, 9.464], [-16.529, -0.868, 9.464], [-15.152, 3.253, 9.464], [-19.284, -2.169, 9.464], [-17.907, 1.952, 9.464], [-19.973, 2.711, 9.305], [-18.596, -0.108, 9.305], [-17.218, 4.012, 9.305], [-0.689, 4.88, 9.305], [-21.35, -1.41, 9.305], [-3.444, 3.579, 9.305], [-2.066, 0.759, 9.305], [-7.576, 5.097, 9.305], [-6.198, 2.277, 9.305], [-4.821, -0.542, 9.305], [-10.331, 3.796, 9.305], [-8.953, 0.976, 9.305], [-13.086, 2.494, 9.305], [-11.708, -0.325, 9.305], [-15.841, 1.193, 9.305], [-14.463, -1.627, 9.305], [-0.689, 4.88, 7.264], [-21.35, -1.41, 7.264], [-19.973, 2.711, 7.264], [-3.444, 3.579, 7.264], [-2.066, 0.759, 7.264], [-6.198, 2.277, 7.264], [-4.821, -0.542, 7.264], [-10.331, 3.796, 7.264], [-8.953, 0.976, 7.264], [-7.576, 5.097, 7.264], [-13.086, 2.494, 7.264], [-11.708, -0.325, 7.264], [-15.841, 1.193, 7.264], [-14.463, -1.627, 7.264], [-18.596, -0.108, 7.264], [-17.218, 4.012, 7.264], [-19.284, -2.169, 7.06], [-17.907, 1.952, 7.06], [-16.529, -0.868, 7.06], [0.0, 0.0, 7.06], [-20.662, 0.651, 7.06], [-2.755, 5.639, 7.06], [-1.378, 2.82, 7.06], [-6.887, 0.217, 7.06], [-5.51, 4.338, 7.06], [-4.132, 1.518, 7.06], [-9.642, -1.084, 7.06], [-8.265, 3.036, 7.06], [-12.397, 4.555, 7.06], [-11.02, 1.735, 7.06], [-15.152, 3.253, 7.06], [-13.774, 0.434, 7.06]]}}, {"contact_thickness": "5 planes", "contact_strains": [-0.0023, -0.034], "area_A2": 152.96, "weight": 0.5, "values": {"electron_barrier_eV": 0.009, "hole_barrier_eV": 2.403, "work_function_of_slab_underside_eV": 3.645, "vacuum_level_change_on_adding_sheet_eV": 0.497, "rigid_work_of_separation_J_per_m2": 0.558, "spacing_between_outer_planes_A": 3.039}, "largest_force_eV_per_A": 0.011, "structure_from_learned_potential": {"cell_A": [[0.0, 6.941, 0.0], [-22.039, -3.47, 0.0], [0.0, 0.0, 31.722]], "symbols": ["In", "In", "Se", "Se", "In", "In", "Se", "Se", "In", "In", "Se", "Se", "In", "In", "Se", "Se", "In", "In", "Se", "Se", "In", "In", "Se", "Se", "In", "In", "Se", "Se", "In", "In", "Se", "Se", "In", "In", "Se", "Se", "In", "In", "Se", "Se", "In", "In", "Se", "Se", "Ta", "Ta", "Ta", "Ta", "Ta", "Ta", "Ta", "Ta", "Ta", "Ta", "Ta", "Ta", "Ta", "Ta", "Ta", "Ta", "C", "C", "C", "C", "C", "C", "C", "C", "C", "C", "C", "C", "C", "C", "C", "C", "Ta", "Ta", "Ta", "Ta", "Ta", "Ta", "Ta", "Ta", "Ta", "Ta", "Ta", "Ta", "Ta", "Ta", "Ta", "Ta", "C", "C", "C", "C", "C", "C", "C", "C", "C", "C", "C", "C", "C", "C", "C", "C", "Ta", "Ta", "Ta", "Ta", "Ta", "Ta", "Ta", "Ta", "Ta", "Ta", "Ta", "Ta", "Ta", "Ta", "Ta", "Ta", "C", "C", "C", "C", "C", "C", "C", "C", "C", "C", "C", "C", "C", "C", "C", "C", "Ta", "Ta", "Ta", "Ta", "Ta", "Ta", "Ta", "Ta", "Ta", "Ta", "Ta", "Ta", "Ta", "Ta", "Ta", "Ta", "C", "C", "C", "C", "C", "C", "C", "C", "C", "C", "C", "C", "C", "C", "C", "C", "Ta", "Ta", "Ta", "Ta", "Ta", "Ta", "Ta", "Ta", "Ta", "Ta", "Ta", "Ta", "Ta", "Ta", "Ta", "Ta", "C", "C", "C", "C", "C", "C", "C", "C", "C", "C", "C", "C", "C", "C", "C", "C"], "positions_A": [[-36.136, 1.662, 23.35], [-36.123, 1.666, 20.536], [-36.126, 3.953, 24.659], [-36.119, 3.942, 19.133], [-32.156, 1.614, 23.342], [-32.177, 1.588, 20.532], [-32.186, 3.938, 24.6], [-32.158, 3.922, 19.269], [-34.173, 5.123, 23.317], [-34.173, 5.127, 20.491], [-34.157, 7.412, 24.629], [-34.177, 7.459, 19.153], [-28.178, 1.639, 23.392], [-28.224, 1.586, 20.58], [-28.163, 3.93, 24.707], [-28.237, 3.878, 19.227], [-30.14, 5.099, 23.404], [-30.177, 5.046, 20.611], [-30.177, 7.416, 24.67], [-30.189, 7.308, 19.236], [-24.134, 1.61, 23.439], [-24.145, 1.585, 20.647], [-24.154, 3.953, 24.669], [-24.127, 3.914, 19.392], [-26.181, 5.083, 23.391], [-26.217, 5.043, 20.578], [-26.176, 7.402, 24.664], [-26.188, 7.395, 19.34], [-20.127, 1.653, 23.419], [-20.097, 1.668, 20.615], [-20.098, 3.959, 24.71], [-20.089, 3.992, 19.299], [-22.113, 5.111, 23.443], [-22.095, 5.108, 20.647], [-22.115, 7.427, 24.722], [-22.106, 7.41, 19.337], [-16.078, 1.631, 23.371], [-16.038, 1.63, 20.564], [-16.085, 3.954, 24.635], [-16.058, 3.936, 19.261], [-18.11, 5.102, 23.39], [-18.064, 5.114, 20.584], [-18.093, 7.428, 24.646], [-18.085, 7.461, 19.32], [-2.749, 5.642, 15.935], [-1.374, 2.82, 15.937], [-0.003, -0.003, 15.935], [-5.492, 4.338, 15.942], [-4.12, 1.522, 15.93], [-8.258, 3.054, 15.964], [-6.873, 0.223, 15.966], [-12.391, 4.541, 15.974], [-11.007, 1.726, 15.938], [-9.639, -1.071, 15.938], [-15.166, 3.259, 15.949], [-13.781, 0.436, 15.986], [-17.91, 1.941, 15.94], [-16.536, -0.871, 15.932], [-20.669, 0.646, 15.941], [-19.291, -2.178, 15.948], [-21.358, -1.416, 16.168], [-19.979, 2.694, 16.161], [-18.604, -0.122, 16.145], [-2.064, 0.762, 16.143], [-0.695, 4.886, 16.154], [-4.8, -0.541, 16.168], [-3.429, 3.575, 16.147], [-8.937, 0.984, 16.158], [-7.564, 5.114, 16.156], [-6.181, 2.291, 16.171], [-11.704, -0.328, 16.17], [-10.318, 3.796, 16.163], [-14.47, -1.635, 16.172], [-13.086, 2.488, 16.161], [-17.234, 4.011, 16.153], [-15.857, 1.193, 16.17], [-2.066, 0.759, 13.792], [-0.689, 4.88, 13.792], [-21.35, -1.41, 13.792], [-4.821, -0.542, 13.792], [-3.444, 3.579, 13.792], [-7.576, 5.097, 13.792], [-6.198, 2.277, 13.792], [-11.708, -0.325, 13.792], [-10.331, 3.796, 13.792], [-8.953, 0.976, 13.792], [-14.463, -1.627, 13.792], [-13.086, 2.494, 13.792], [-17.218, 4.012, 13.792], [-15.841, 1.193, 13.792], [-19.973, 2.711, 13.792], [-18.596, -0.108, 13.792], [-20.662, 0.651, 13.853], [-19.284, -2.169, 13.853], [-17.907, 1.952, 13.853], [-1.378, 2.82, 13.853], [0.0, 0.0, 13.853], [-4.132, 1.518, 13.853], [-2.755, 5.639, 13.853], [-8.265, 3.036, 13.853], [-6.887, 0.217, 13.853], [-5.51, 4.338, 13.853], [-11.02, 1.735, 13.853], [-9.642, -1.084, 13.853], [-13.774, 0.434, 13.853], [-12.397, 4.555, 13.853], [-16.529, -0.868, 13.853], [-15.152, 3.253, 13.853], [-1.378, 2.82, 11.585], [0.0, 0.0, 11.585], [-20.662, 0.651, 11.585], [-4.132, 1.518, 11.585], [-2.755, 5.639, 11.585], [-6.887, 0.217, 11.585], [-5.51, 4.338, 11.585], [-11.02, 1.735, 11.585], [-9.642, -1.084, 11.585], [-8.265, 3.036, 11.585], [-13.774, 0.434, 11.585], [-12.397, 4.555, 11.585], [-16.529, -0.868, 11.585], [-15.152, 3.253, 11.585], [-19.284, -2.169, 11.585], [-17.907, 1.952, 11.585], [-19.973, 2.711, 11.587], [-18.596, -0.108, 11.587], [-17.218, 4.012, 11.587], [-0.689, 4.88, 11.587], [-21.35, -1.41, 11.587], [-3.444, 3.579, 11.587], [-2.066, 0.759, 11.587], [-7.576, 5.097, 11.587], [-6.198, 2.277, 11.587], [-4.821, -0.542, 11.587], [-10.331, 3.796, 11.587], [-8.953, 0.976, 11.587], [-13.086, 2.494, 11.587], [-11.708, -0.325, 11.587], [-15.841, 1.193, 11.587], [-14.463, -1.627, 11.587], [-0.689, 4.88, 9.396], [-21.35, -1.41, 9.396], [-19.973, 2.711, 9.396], [-3.444, 3.579, 9.396], [-2.066, 0.759, 9.396], [-6.198, 2.277, 9.396], [-4.821, -0.542, 9.396], [-10.331, 3.796, 9.396], [-8.953, 0.976, 9.396], [-7.576, 5.097, 9.396], [-13.086, 2.494, 9.396], [-11.708, -0.325, 9.396], [-15.841, 1.193, 9.396], [-14.463, -1.627, 9.396], [-18.596, -0.108, 9.396], [-17.218, 4.012, 9.396], [-19.284, -2.169, 9.313], [-17.907, 1.952, 9.313], [-16.529, -0.868, 9.313], [0.0, 0.0, 9.313], [-20.662, 0.651, 9.313], [-2.755, 5.639, 9.313], [-1.378, 2.82, 9.313], [-6.887, 0.217, 9.313], [-5.51, 4.338, 9.313], [-4.132, 1.518, 9.313], [-9.642, -1.084, 9.313], [-8.265, 3.036, 9.313], [-12.397, 4.555, 9.313], [-11.02, 1.735, 9.313], [-15.152, 3.253, 9.313], [-13.774, 0.434, 9.313], [0.0, 0.0, 7.237], [-20.662, 0.651, 7.237], [-19.284, -2.169, 7.237], [-2.755, 5.639, 7.237], [-1.378, 2.82, 7.237], [-5.51, 4.338, 7.237], [-4.132, 1.518, 7.237], [-9.642, -1.084, 7.237], [-8.265, 3.036, 7.237], [-6.887, 0.217, 7.237], [-12.397, 4.555, 7.237], [-11.02, 1.735, 7.237], [-15.152, 3.253, 7.237], [-13.774, 0.434, 7.237], [-17.907, 1.952, 7.237], [-16.529, -0.868, 7.237], [-18.596, -0.108, 7.0], [-17.218, 4.012, 7.0], [-15.841, 1.193, 7.0], [-21.35, -1.41, 7.0], [-19.973, 2.711, 7.0], [-2.066, 0.759, 7.0], [-0.689, 4.88, 7.0], [-6.198, 2.277, 7.0], [-4.821, -0.542, 7.0], [-3.444, 3.579, 7.0], [-8.953, 0.976, 7.0], [-7.576, 5.097, 7.0], [-11.708, -0.325, 7.0], [-10.331, 3.796, 7.0], [-14.463, -1.627, 7.0], [-13.086, 2.494, 7.0]]}, "structure_after_dft": {"cell_A": [[0.0, 6.941, 0.0], [-22.039, -3.47, 0.0], [0.0, 0.0, 31.722]], "symbols": ["In", "In", "Se", "Se", "In", "In", "Se", "Se", "In", "In", "Se", "Se", "In", "In", "Se", "Se", "In", "In", "Se", "Se", "In", "In", "Se", "Se", "In", "In", "Se", "Se", "In", "In", "Se", "Se", "In", "In", "Se", "Se", "In", "In", "Se", "Se", "In", "In", "Se", "Se", "Ta", "Ta", "Ta", "Ta", "Ta", "Ta", "Ta", "Ta", "Ta", "Ta", "Ta", "Ta", "Ta", "Ta", "Ta", "Ta", "C", "C", "C", "C", "C", "C", "C", "C", "C", "C", "C", "C", "C", "C", "C", "C", "Ta", "Ta", "Ta", "Ta", "Ta", "Ta", "Ta", "Ta", "Ta", "Ta", "Ta", "Ta", "Ta", "Ta", "Ta", "Ta", "C", "C", "C", "C", "C", "C", "C", "C", "C", "C", "C", "C", "C", "C", "C", "C", "Ta", "Ta", "Ta", "Ta", "Ta", "Ta", "Ta", "Ta", "Ta", "Ta", "Ta", "Ta", "Ta", "Ta", "Ta", "Ta", "C", "C", "C", "C", "C", "C", "C", "C", "C", "C", "C", "C", "C", "C", "C", "C", "Ta", "Ta", "Ta", "Ta", "Ta", "Ta", "Ta", "Ta", "Ta", "Ta", "Ta", "Ta", "Ta", "Ta", "Ta", "Ta", "C", "C", "C", "C", "C", "C", "C", "C", "C", "C", "C", "C", "C", "C", "C", "C", "Ta", "Ta", "Ta", "Ta", "Ta", "Ta", "Ta", "Ta", "Ta", "Ta", "Ta", "Ta", "Ta", "Ta", "Ta", "Ta", "C", "C", "C", "C", "C", "C", "C", "C", "C", "C", "C", "C", "C", "C", "C", "C"], "positions_A": [[-36.082, 1.712, 23.225], [-36.043, 1.737, 20.439], [-36.079, 4.004, 24.524], [-36.075, 3.997, 19.045], [-32.108, 1.633, 23.202], [-32.11, 1.584, 20.406], [-32.141, 3.958, 24.455], [-32.117, 3.922, 19.156], [-34.121, 5.156, 23.179], [-34.11, 5.162, 20.373], [-34.11, 7.443, 24.49], [-34.136, 7.502, 19.05], [-28.142, 1.655, 23.252], [-28.194, 1.604, 20.455], [-28.123, 3.95, 24.558], [-28.199, 3.884, 19.091], [-30.1, 5.113, 23.261], [-30.128, 5.042, 20.485], [-30.136, 7.426, 24.527], [-30.14, 7.284, 19.1], [-24.085, 1.653, 23.312], [-24.076, 1.64, 20.53], [-24.093, 4.007, 24.512], [-24.043, 3.981, 19.308], [-26.141, 5.114, 23.253], [-26.175, 5.079, 20.45], [-26.131, 7.436, 24.518], [-26.134, 7.45, 19.233], [-20.065, 1.736, 23.275], [-20.02, 1.816, 20.475], [-20.027, 4.036, 24.566], [-19.992, 4.141, 19.132], [-22.045, 5.177, 23.31], [-22.0, 5.208, 20.525], [-22.048, 7.496, 24.576], [-22.014, 7.5, 19.21], [-16.023, 1.704, 23.248], [-15.96, 1.743, 20.462], [-16.041, 4.028, 24.497], [-15.95, 4.02, 19.128], [-18.049, 5.186, 23.226], [-17.961, 5.258, 20.416], [-18.04, 7.5, 24.502], [-18.002, 7.64, 19.176], [-2.751, 5.644, 16.007], [-1.378, 2.822, 16.008], [-0.009, -0.0, 16.006], [-5.489, 4.339, 16.018], [-4.121, 1.52, 16.002], [-8.255, 3.06, 16.052], [-6.867, 0.23, 16.055], [-12.389, 4.543, 16.061], [-11.008, 1.729, 16.016], [-9.637, -1.068, 16.016], [-15.172, 3.262, 16.038], [-13.784, 0.434, 16.069], [-17.918, 1.93, 16.029], [-16.542, -0.874, 16.006], [-20.678, 0.643, 16.021], [-19.301, -2.187, 16.041], [-21.364, -1.415, 16.201], [-19.984, 2.69, 16.191], [-18.61, -0.128, 16.176], [-2.066, 0.765, 16.167], [-0.7, 4.888, 16.182], [-4.802, -0.542, 16.2], [-3.43, 3.575, 16.172], [-8.94, 0.989, 16.185], [-7.563, 5.118, 16.187], [-6.183, 2.293, 16.205], [-11.704, -0.325, 16.205], [-10.319, 3.799, 16.198], [-14.471, -1.63, 16.201], [-13.087, 2.49, 16.195], [-17.237, 4.006, 16.185], [-15.856, 1.19, 16.202], [-2.066, 0.759, 13.899], [-0.689, 4.88, 13.899], [-21.35, -1.41, 13.899], [-4.821, -0.542, 13.899], [-3.444, 3.579, 13.899], [-7.576, 5.097, 13.899], [-6.198, 2.277, 13.899], [-11.708, -0.325, 13.899], [-10.331, 3.796, 13.899], [-8.953, 0.976, 13.899], [-14.463, -1.627, 13.899], [-13.086, 2.494, 13.899], [-17.218, 4.012, 13.899], [-15.841, 1.193, 13.899], [-19.973, 2.711, 13.899], [-18.596, -0.108, 13.899], [-20.662, 0.651, 13.894], [-19.284, -2.169, 13.894], [-17.907, 1.952, 13.894], [-1.378, 2.82, 13.894], [0.0, 0.0, 13.894], [-4.132, 1.518, 13.894], [-2.755, 5.639, 13.894], [-8.265, 3.036, 13.894], [-6.887, 0.217, 13.894], [-5.51, 4.338, 13.894], [-11.02, 1.735, 13.894], [-9.642, -1.084, 13.894], [-13.774, 0.434, 13.894], [-12.397, 4.555, 13.894], [-16.529, -0.868, 13.894], [-15.152, 3.253, 13.894], [-1.378, 2.82, 11.65], [0.0, 0.0, 11.65], [-20.662, 0.651, 11.65], [-4.132, 1.518, 11.65], [-2.755, 5.639, 11.65], [-6.887, 0.217, 11.65], [-5.51, 4.338, 11.65], [-11.02, 1.735, 11.65], [-9.642, -1.084, 11.65], [-8.265, 3.036, 11.65], [-13.774, 0.434, 11.65], [-12.397, 4.555, 11.65], [-16.529, -0.868, 11.65], [-15.152, 3.253, 11.65], [-19.284, -2.169, 11.65], [-17.907, 1.952, 11.65], [-19.973, 2.711, 11.655], [-18.596, -0.108, 11.655], [-17.218, 4.012, 11.655], [-0.689, 4.88, 11.655], [-21.35, -1.41, 11.655], [-3.444, 3.579, 11.655], [-2.066, 0.759, 11.655], [-7.576, 5.097, 11.655], [-6.198, 2.277, 11.655], [-4.821, -0.542, 11.655], [-10.331, 3.796, 11.655], [-8.953, 0.976, 11.655], [-13.086, 2.494, 11.655], [-11.708, -0.325, 11.655], [-15.841, 1.193, 11.655], [-14.463, -1.627, 11.655], [-0.689, 4.88, 9.421], [-21.35, -1.41, 9.421], [-19.973, 2.711, 9.421], [-3.444, 3.579, 9.421], [-2.066, 0.759, 9.421], [-6.198, 2.277, 9.421], [-4.821, -0.542, 9.421], [-10.331, 3.796, 9.421], [-8.953, 0.976, 9.421], [-7.576, 5.097, 9.421], [-13.086, 2.494, 9.421], [-11.708, -0.325, 9.421], [-15.841, 1.193, 9.421], [-14.463, -1.627, 9.421], [-18.596, -0.108, 9.421], [-17.218, 4.012, 9.421], [-19.284, -2.169, 9.411], [-17.907, 1.952, 9.411], [-16.529, -0.868, 9.411], [0.0, 0.0, 9.411], [-20.662, 0.651, 9.411], [-2.755, 5.639, 9.411], [-1.378, 2.82, 9.411], [-6.887, 0.217, 9.411], [-5.51, 4.338, 9.411], [-4.132, 1.518, 9.411], [-9.642, -1.084, 9.411], [-8.265, 3.036, 9.411], [-12.397, 4.555, 9.411], [-11.02, 1.735, 9.411], [-15.152, 3.253, 9.411], [-13.774, 0.434, 9.411], [0.0, 0.0, 7.3], [-20.662, 0.651, 7.3], [-19.284, -2.169, 7.3], [-2.755, 5.639, 7.3], [-1.378, 2.82, 7.3], [-5.51, 4.338, 7.3], [-4.132, 1.518, 7.3], [-9.642, -1.084, 7.3], [-8.265, 3.036, 7.3], [-6.887, 0.217, 7.3], [-12.397, 4.555, 7.3], [-11.02, 1.735, 7.3], [-15.152, 3.253, 7.3], [-13.774, 0.434, 7.3], [-17.907, 1.952, 7.3], [-16.529, -0.868, 7.3], [-18.596, -0.108, 7.083], [-17.218, 4.012, 7.083], [-15.841, 1.193, 7.083], [-21.35, -1.41, 7.083], [-19.973, 2.711, 7.083], [-2.066, 0.759, 7.083], [-0.689, 4.88, 7.083], [-6.198, 2.277, 7.083], [-4.821, -0.542, 7.083], [-3.444, 3.579, 7.083], [-8.953, 0.976, 7.083], [-7.576, 5.097, 7.083], [-11.708, -0.325, 7.083], [-10.331, 3.796, 7.083], [-14.463, -1.627, 7.083], [-13.086, 2.494, 7.083]]}}], "notes_on_the_results": {"notes": ["in the slab's own method the sheet's conduction edge lies at −0.14 eV from the Fermi level, so with 0.1 eV of smearing electrons enter that band and hold the Fermi level there; the electron barrier uses HSE06's edge with its spin–orbit shift, which lies at +0.15 eV from that one", "some of the sheet's atoms lie about a bond's length from the contact's, so mixed states may lie in its gap"]}, "run_times": ["starting structure from the learned potential PET-MAD, 2 runs (172 to 204 atoms): 78 to 82 s each on 16 vCPUs (Intel Xeon).", "r²SCAN+rVV10 relaxation in our DFT code, 2 runs (172 to 204 atoms): 1,453 to 3,122 s each on 60 vCPUs (Intel Xeon).", "r²SCAN+rVV10 single point in our DFT code, 2 runs (172 to 204 atoms): 355 to 581 s each on 60 vCPUs (Intel Xeon).", "r²SCAN+rVV10 single points on the whole and its two parts in our DFT code, 2 runs (172 to 204 atoms): 524 to 727 s each on 60 vCPUs (Intel Xeon)."]}